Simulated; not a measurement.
{"formula": "Sc4CO2N", "space_group": "I4/mmm", "property": "relaxed structure and formation energy", "method": {"name": "r²SCAN", "program": "dft", "known_error": "On compounds other than oxides and halides in our tests, it missed measured formation enthalpies by 0.06 eV per atom and volumes by 1.6% on average. Its competing phases and elements may have used any of our builds. Put on one zero, their energies agreed within 0.13 meV per atom in nine of ten, but about one magnetic run in fifty ended in another state."}, "notes": ["A learned potential took the relaxation's first steps, and DFT finished it. No distortion of lower symmetry was looked for, except any that an order of spins or orbitals brings, so the crystal may be unstable against one.", "The hull is built from a list of measured and predicted phases of these elements, in the same method. Most of those were relaxed by a learned potential and then loosely by DFT, which in a few left the potential's cell as it was.", "In our tests the cohesive energies of 22 transition metals missed by 0.4 eV per atom on average, and a compound carries its elements' errors in proportion.", "The states at the Fermi level are averaged over about 0.1 eV.", "A label such as Sc1 counts that element's sites, in the structure's order.", "The formation energy is relative to hcp Sc (ferromagnetic in r²SCAN, unlike the real metal; the moments lower that metal by about 40 meV per Sc atom), graphite, O₂ molecules and N₂ molecules.", "Our list of phases has no other structure of this formula, so none was compared."], "structure": {"cell": {"a": 4.522, "c": 8.97}, "sites": [["Sc", "4c", 0, 0.5, 0], ["Sc", "4e", 0, 0, 0.25], ["C", "2a", 0, 0, 0], ["O", "4d", 0, 0.5, 0.25], ["N", "2b", 0, 0, 0.5]], "relaxed_in": "r²SCAN", "before_relaxation": {"source": "a calculated one from the Alexandria database", "space_group": "I4/mmm", "cell": {"a": 4.544, "c": 9.02}, "sites": [["Sc", "4c", 0, 0.5, 0], ["Sc", "4e", 0, 0, 0.25], ["C", "2a", 0, 0, 0], ["O", "4d", 0, 0.5, 0.25], ["N", "2b", 0, 0, 0.5]]}}, "values": {"formation_energy_eV_per_atom": -2.453, "energy_above_hull_meV_per_atom": 25, "cohesive_energy_eV_per_atom": 6.73, "band_gap_eV": 0.0, "states_at_fermi_level_per_eV_per_atom": 0.18, "unenhanced_sommerfeld_coefficient_mJ_per_K2_per_mol_of_atoms": 0.42, "density_g_per_cm3": 4.31, "volume_Å3_per_atom": 11.46, "magnetic_order": "none", "dimensions_of_bonding": 3, "is_polar": false, "nearest_neighbours_Å": {"Sc–C": 2.24, "Sc–N": 2.24, "Sc–O": 2.24}, "neighbours": {"Sc1": "2 O at 2.24 Å, 2 C at 2.26 Å and 2 N at 2.26 Å [ScO₂C₂N₂ octahedron]", "Sc2": "1 C at 2.24 Å, 1 N at 2.24 Å and 4 O at 2.26 Å [ScCNO₄ octahedron]", "C": "6 Sc (2 at 2.24 and 4 at 2.26 Å)", "O": "6 Sc (2 at 2.24 and 4 at 2.26 Å)", "N": "6 Sc (2 at 2.24 and 4 at 2.26 Å)"}, "shortest_distances_of_other_pairs_Å": {"Sc–Sc": 3.18}, "lowest_mixture_of_other_formulas": [{"formula": "Sc3CO2", "space_group": "Immm", "share_of_atoms": 0.5, "formation_energy_eV_per_atom": -2.558, "structure_is_from": "Alexandria"}, {"formula": "Sc6CO2N3", "space_group": "C2/m", "share_of_atoms": 0.5, "formation_energy_eV_per_atom": -2.4, "structure_is_from": "Alexandria"}], "energy_above_that_mixture_meV_per_atom": 25}, "notes_on_the_results": {"notes": ["Through its 2 C, 2 O and 2 N, Sc1 shares edges with 12 Sc, and corners with 6 Sc (Sc–O/N/C–Sc 180°). Through its 1 C, 4 O and 1 N, Sc2 shares edges with 12 Sc, and corners with 6 Sc (Sc–C/N/O–Sc 180°).", "No lower state came from starting with parallel spins."]}, "run_times": {"relaxation_and_ground_state": ["The learned potential PET-MAD, first guess at the structure, which DFT may not use (8 atoms): 14 s on 4 vCPUs (AMD EPYC).", "r²SCAN single point, 5 runs (8 atoms): from 6 s (400 k-points, light settings) to 17 s (400 k-points, spin-polarised, light settings) on 4 vCPUs (Intel Xeon), summing to 55 s.", "r²SCAN relaxation (8 atoms, 432 k-points, 4 steps): 15 s on 4 vCPUs (Intel Xeon).", "r²SCAN single point with band energies (8 atoms, 432 k-points, bands at 210 k-points): 22 s on 4 vCPUs (Intel Xeon).", "Together these used 7.1 vCPU-minutes."]}}